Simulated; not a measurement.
{"title": "HCl breaking the Ge–O back bond of (*O)₂GeF₂, on α-cristobalite SiO₂(101) with 4.9 single silanols per nm² (after 1 HF)", "sort": "cleavage of a back bond", "process": "chemical etching, by neutral molecules or atoms in a vacuum, with no ions, light or solvent", "equation": "(*O)₂GeF₂ + HCl(g) → (*O)GeClF₂ + *OH", "notation": "A star marks an atom that is bound to the rest of the solid, a dot a dangling bond, and (g) one molecule or atom in the gas.", "surface": "α-cristobalite SiO₂(101) with 4.9 single silanols per nm². Ge took the place of the reacting Si atom. On the reacting Ge atom, F took the place of OH. The surface had already been through (*O)₃GeF + HF(g) → (*O)₂GeF₂ + *OH. Each earlier step gave the lowest such product that a search found, whatever its barrier.", "molecules": ["HCl, hydrogen chloride"], "series": [{"series": "A molecule breaks one of a surface atom's bonds (the proton's relay: none; the surface: α-cristobalite SiO₂(101) with 4.9 single silanols per nm²; the site: 1; the bond: to *O (a back bond); the atom's end groups: F₂; the atom's bonds to the solid: 2; the earlier steps: 1 × HF; the reacting element: Ge)", "what_changes": "the etchant", "here": "HCl"}, {"series": "A molecule breaks one of a surface atom's bonds (the etchant: HCl; the proton's relay: none; the surface: α-cristobalite SiO₂(101) with 4.9 single silanols per nm²; the site: 1; the bond: to *O (a back bond); the atom's end groups: F₂; the atom's bonds to the solid: 2; the earlier steps: 1 × HF)", "what_changes": "the reacting element", "here": "Ge"}, {"series": "A molecule breaks one of a surface atom's bonds (the etchant: HCl; the proton's relay: none; the surface: α-cristobalite SiO₂(101) with 4.9 single silanols per nm²; the site: 1; the atom's end groups at first: F; the reacting element: Ge; the kind of bond: one to the solid; the earlier steps' gas: HF)", "what_changes": "the number of earlier steps on that atom", "here": "1, (*O)₂GeF₂, bond to *O (a back bond)"}], "method": {"slab": "The slab was cut from the bulk crystal, with two sheets of tetrahedra. Its lowest layers are held at the bulk's places, and their cut bonds are capped with H. Its top was annealed with the learned potential PET-MAD-S 1.6, and r²SCAN+rVV10 then chose among several forms. For this record DFT relaxed all but the 40 held atoms of the slab's 113 (GeSi₃₁H₁₆O₆₃F₂), in a periodic cell of 12.86 by 12.86 Å at 99° (1.63 nm²) that is 25 Å high. The cell's sides and the held atoms' places were set beforehand, with our DFT code, another plane-wave PAW code.", "dft": "Plane-wave PAW DFT in VASP 6.6.1, with a cutoff of 500 eV, the Γ point alone, Gaussian smearing of 0.01 eV and a dipole correction. Each gas is one molecule in a box, at the same cutoff. The PAW datasets are VASP's Cl_h, F_GW_new, Ge_d, H_GW, O_GW_new and Si, whose projectors are applied in real space on slabs. Structures were converged on r²SCAN+rVV10's own forces, to 0.03 eV/Å unless a doubt says otherwise, by our optimiser, in which a learned potential only chooses the next point. Each energy is then a single point from a fresh start, with its total moment held at a whole number. Where a closed shell on a slab had orbitals that polarise easily, or a narrow gap, a start with opposed moments was tried too, and a triplet if that won, if the gap was narrow or, in r²SCAN+rVV10, if one atom had filled and empty levels close together. A molecule with a small gap was tried at other total moments. Other methods began from r²SCAN+rVV10's moments, and on a slab kept an open shell's total. The lowest state is given, and that search can miss a lower one. The values in HSE06-D3(BJ), rev-vdW-DF2 and RPBE are such single points on r²SCAN+rVV10's structures, and not those methods' own minima or saddles. RPBE has no dispersion term, so can put a state that dispersion binds, as it does a large adsorbed molecule, far too high. Short launches in RPBE start each run, seed its spins, and print the charges of r²SCAN+rVV10's orbitals, which they then hold still. Their energies and forces, of which VASP can warn, aren't used. HSE06's exact exchange is on VASP's coarser grid (PRECFOCK = Fast), which by an estimate puts about 1% of such cases off by 0.02 to 0.05 eV, or over 10% of a small value.", "search": "Paths were searched with the potential PET-MAD (PET-MAD-S 1.6, learned from r²SCAN without spin), with D3(BJ) added. From 2 choices of reacting atoms it relaxed 179 poses with the bonds half made, tried to climb from 27 of them to saddles, and drove the bonds from 16 other starts, and found 42 paths, repeats included. 4 of the lowest paths were then tried in DFT. The record gives one that runs downhill from the gas if there is one, and otherwise the lowest, preferring those without side reactions. Each saddle has a negative curvature in DFT, and was followed down on both sides. A lower path, or another reaction altogether, may exist. Any barrier between the gas and the path's start wasn't searched for in DFT. Beside those counts, a second search from 40 new starts, with another learned potential, offered DFT one further path. The path that is given came from it. The lowest product was also sought by a second search, from new starts.", "clusters": "A value “on a cluster” is the slab's in HSE06-D3(BJ), plus the named method's less HSE06-D3(BJ)'s on H9ClF2GeO3Si2, which is cut from each structure around the reacting atoms, with H on its 7 cut bonds. A gas is its own cluster. Those runs are PySCF's, all-electron and scalar-relativistic (X2C), with density fitting and no counterpoise correction. The functionals are in x2c-TZVPPall with added diffuse functions, and the VV10 and rVV10 terms are evaluated on densities that were converged without them. CCSD(T) is on restricted Hartree–Fock orbitals in x2c-TZVPPall, with a frozen core, and without the empty natural orbitals that MP2 and HSE06 hardly fill. MP2 adds those orbitals and the step to x2c-QZVPPall with diffuse functions, without extrapolating. Whatever the cluster leaves out, such as most of a molecule's binding by dispersion, stays the hybrid's. As a test of the cut, the change from r²SCAN+rVV10 to HSE06-D3(BJ) in the barrier differs by 0.07 eV between cluster and slab, or 8% of that value. In six steps of deposition, ωB97M-V's values on a cluster lay a mean 0.07 eV (6%) from its values on the whole slab in our DFT code, mostly binding more, and 0.19 eV (25%) for one adsorption.", "zero_point_terms": "They are harmonic, from the vibrations of 8 atoms at and around the reacting bonds, with all the others held. DFT's are from central differences of 0.03 Å, which soften the turning of an X–H, so that a free H₂'s or HF's reads up to about 200i cm⁻¹. "}, "known_errors": ["Where 17 saddles from the same search were set against experiments, mostly for small molecules on silicon and metals, r²SCAN+rVV10's energy from the gas was off by 0.38 eV on average (70% of their mean size), and too low in 16. Against seven measured activation energies of eliminations from silanes, halodisilanes and germanes in the gas, r²SCAN+rVV10 with zero-point terms was off by 0.18 eV on average (8%), and missed our mark on the changes between like reactions (0.28 eV off, or about 100% of their mean size). On those molecules ωB97M-V (7%) and CCSD(T) (5%) met our marks. The highest step of one atom's removal didn't predict the measured activation energies of eight whole etches of Si and SiO₂, and missed our mark. Three of those, all by halogens or their atoms, had a stage for which no path to a stable product was found, and the other five were off by 0.8 eV on average (about 80%). These checks, and any counts of repeated searches, are from calculations in our DFT code, another code. The quickest 26 of 28 steps that were searched afresh in both codes had the same sort of outcome, though in one a search found only a part of the path. Their r²SCAN+rVV10 barriers and other energies differed by a mean 0.018 eV (under 2%), and by at most 0.05 eV but for two reaction energies (0.13 and 0.28 eV), whose searches probably found different products. The other 2 weren't compared.", "In a random 44 steps with a whole barrier, a harder search from another seed moved that by a mean 0.04 eV (3%), and lowered no highest saddle by over 0.05 eV, but in two it found only a barrier 0.3 or 0.5 eV (5 or 48%) higher. Of eight with a partial or stray path, it lowered one by 1.05 eV (75% of those barriers' mean). Of 11 with no barrier, it gave a saddle in one. ", "Energies are electronic ones, extrapolated to no smearing, with no zero-point, thermal or entropy terms and no spin–orbit coupling. They hold for this slab and coverage, and the slab's size wasn't varied for this case.", "A surface that earlier steps prepared may not be in its lowest form. "], "reacting_bonds": {"mechanism_searched": "The reacting Ge atom gains Cl, and the O atom from which it parts gains H.", "site_and_mechanism": "directly", "bonds_to_form": ["Ge81–Cl114", "O78–H115"], "bonds_to_break": ["Cl114–H115", "Ge81–O78"]}, "outcome": "Two saddles were found on the path.", "values": [{"quantity": "barrier", "definition": "The energy of saddle 1 less that of the path's start. It's the path's largest rise from a minimum to a later saddle.", "eV": {"r²SCAN+rVV10": 0.9, "CCSD(T) on a cluster": 1.28, "HSE06-D3(BJ)": 1.09, "rev-vdW-DF2": 0.93, "RPBE": 1.31, "ωB97M-V on a cluster": 1.15}, "agreement": "The slab's 3 methods with dispersion span 0.19 eV, or 21% of r²SCAN+rVV10's value.", "zero_point_term_to_add_eV": {"r²SCAN+rVV10": -0.04}}, {"quantity": "saddle's energy from the gas", "definition": "The energy of saddle 1 less that of the reactants apart. It's negative where the saddle lies below the gas's level.", "eV": {"r²SCAN+rVV10": 0.46, "CCSD(T) on a cluster": 0.92, "HSE06-D3(BJ)": 0.68, "rev-vdW-DF2": 0.54, "RPBE": 1.22, "ωB97M-V on a cluster": 0.77}, "agreement": "The slab's 3 methods with dispersion agree on the sign, and span 0.22 eV, or 48% of r²SCAN+rVV10's value. RPBE, without dispersion, has the same sign as r²SCAN+rVV10.", "zero_point_term_to_add_eV": {"r²SCAN+rVV10": 0.01}}, {"quantity": "reverse barrier", "definition": "The energy of saddle 1 less that of the path's end. It's the largest such rise on the way back from the path's end.", "eV": {"r²SCAN+rVV10": 0.93, "CCSD(T) on a cluster": 1.26, "HSE06-D3(BJ)": 1.15, "rev-vdW-DF2": 1.03, "RPBE": 1.62, "ωB97M-V on a cluster": 1.14}, "agreement": "The slab's 3 methods with dispersion span 0.22 eV, or 24% of r²SCAN+rVV10's value.", "zero_point_term_to_add_eV": {"r²SCAN+rVV10": -0.11}}, {"quantity": "adsorption energy", "definition": "The energy of the path's start less that of the reactants apart. It's negative where the gas binds, before it reacts. Only places near the reacting sites were searched.", "eV": {"r²SCAN+rVV10": -0.44, "CCSD(T) on a cluster": -0.36, "HSE06-D3(BJ)": -0.41, "rev-vdW-DF2": -0.39, "RPBE": -0.08, "ωB97M-V on a cluster": -0.38}, "agreement": "The slab's 3 methods with dispersion agree on the sign, and span 0.05 eV, or 11% of r²SCAN+rVV10's value. RPBE, without dispersion, has the same sign as r²SCAN+rVV10.", "zero_point_term_to_add_eV": {"r²SCAN+rVV10": 0.05}}, {"quantity": "reaction energy", "definition": "The energy of the path's end less that of the reactants apart. It's negative where the step releases energy. The product is the minimum in which this path ends, and may not be the lowest.", "eV": {"r²SCAN+rVV10": -0.48, "CCSD(T) on a cluster": -0.34, "HSE06-D3(BJ)": -0.46, "rev-vdW-DF2": -0.49, "RPBE": -0.39, "ωB97M-V on a cluster": -0.37}, "agreement": "The slab's 3 methods with dispersion agree on the sign, and span 0.03 eV, or 6% of r²SCAN+rVV10's value. RPBE, without dispersion, has the same sign as r²SCAN+rVV10.", "zero_point_term_to_add_eV": {"r²SCAN+rVV10": 0.12}}], "rate_constants": {"about": "log₁₀ of rates in s⁻¹ over one saddle at one site, by harmonic transition-state theory. Each takes its method's energies, and r²SCAN+rVV10's quantum vibrations of the atoms that the zero-point terms cover, with those under 50 cm⁻¹ raised to that. The spread is that of the methods with dispersion. It isn't the whole error, since tunnelling, other paths, anharmonic motion and the other atoms' entropy are left out. None is given where a barrier is too low for the theory, or from a molecule that the method binds by under 3kT. They haven't been checked against measurements, and aren't rates of growth or etching.", "tables": [{"of": "From the gas over saddle 1. It's for a free site and an ideal gas at 1 Torr, and holds while adsorbed molecules mostly desorb again. None is given where they would mostly fill the site. ", "rates": [{"celsius": 25, "log10_per_second": {"r²SCAN+rVV10": -5.4, "CCSD(T) on a cluster": -13.1, "HSE06-D3(BJ)": -9.2, "rev-vdW-DF2": -6.8, "RPBE": -18.3, "ωB97M-V on a cluster": -10.6}, "spread_in_decades": 7.7}, {"celsius": 250, "log10_per_second": {"r²SCAN+rVV10": -2.1, "CCSD(T) on a cluster": -6.5, "HSE06-D3(BJ)": -4.3, "rev-vdW-DF2": -2.9, "RPBE": -9.5, "ωB97M-V on a cluster": -5.1}, "spread_in_decades": 4.4}, {"celsius": 600, "log10_per_second": {"r²SCAN+rVV10": -0.2, "CCSD(T) on a cluster": -2.9, "HSE06-D3(BJ)": -1.5, "rev-vdW-DF2": -0.7, "RPBE": -4.7, "ωB97M-V on a cluster": -2.0}, "spread_in_decades": 2.7}]}, {"of": "From the path's start over saddle 1. The molecule can desorb instead, so this doesn't rank gases by how readily they react.", "rates": [{"celsius": 25, "log10_per_second": {"r²SCAN+rVV10": -2.2, "CCSD(T) on a cluster": -8.6, "HSE06-D3(BJ)": -5.5, "rev-vdW-DF2": -2.8, "RPBE": null, "ωB97M-V on a cluster": -6.4}, "spread_in_decades": 6.4}, {"celsius": 250, "log10_per_second": {"r²SCAN+rVV10": 4.0, "CCSD(T) on a cluster": 0.3, "HSE06-D3(BJ)": 2.1, "rev-vdW-DF2": 3.6, "RPBE": null, "ωB97M-V on a cluster": 1.5}, "spread_in_decades": 3.7}, {"celsius": 600, "log10_per_second": {"r²SCAN+rVV10": 7.2, "CCSD(T) on a cluster": 5.0, "HSE06-D3(BJ)": 6.1, "rev-vdW-DF2": 7.0, "RPBE": null, "ωB97M-V on a cluster": 5.8}, "spread_in_decades": 2.2}]}, {"of": "Backwards from the path's end over saddle 1. ", "rates": [{"celsius": 25, "log10_per_second": {"r²SCAN+rVV10": -2.0, "CCSD(T) on a cluster": -7.4, "HSE06-D3(BJ)": -5.5, "rev-vdW-DF2": -3.6, "RPBE": -13.5, "ωB97M-V on a cluster": -5.4}, "spread_in_decades": 5.4}, {"celsius": 250, "log10_per_second": {"r²SCAN+rVV10": 3.9, "CCSD(T) on a cluster": 0.8, "HSE06-D3(BJ)": 1.9, "rev-vdW-DF2": 3.0, "RPBE": -2.6, "ωB97M-V on a cluster": 2.0}, "spread_in_decades": 3.1}, {"celsius": 600, "log10_per_second": {"r²SCAN+rVV10": 7.1, "CCSD(T) on a cluster": 5.2, "HSE06-D3(BJ)": 5.8, "rev-vdW-DF2": 6.5, "RPBE": 3.1, "ωB97M-V on a cluster": 5.9}, "spread_in_decades": 1.9}]}]}, "notes": ["A separate search over sites and conformers found no product of this equation alone that lies more than 0.05 eV below this path's."], "states": {"about": "All of these are r²SCAN+rVV10's, unless a key names another method. An atom's number is its place in the cell, and a bonded neighbour is any atom within about 1.3 times the sum of the covalent radii, which at a saddle can be a mere contact. Energies count from the surface before the step, with any arriving gas far away. An imaginary wavenumber is from DFT's curvature along a direction that the optimiser's model gave, so its size is roughly a lower limit. Stiff vibrations are the harmonic ones above 1300 cm⁻¹, of the atoms around the reacting bonds alone. A slab's gap and edges are those of the whole thin slab at its k-points, surface states and underside included, so they aren't the material's own. Where a molecule has no bound empty level, its LUMO is a state of its box. The dipole is the whole cell's, and is positive where its positive end is on top. Bader's charges are from VASP's smooth valence density, in basins that critic2 found, and in tests lay up to 0.23 e from those of our DFT code (about 6% of Si's, and 10% of H's). ", "in_order": [{"state": "the surface before the step", "is": "a minimum", "lengths_Å": {"Ge81–O78": 1.73}, "bonded_neighbours_Å": {"O78": "Si54 1.61, Ge81 1.73", "Ge81": "F112 1.72, F111 1.72, O85 1.72, O78 1.73"}, "bader_charges_e": {"O78": -1.46, "Ge81": 2.66}, "gap_eV": {"r²SCAN+rVV10": 6.22, "HSE06-D3(BJ)": 7.48}, "band_edges_from_the_vacuum_eV": {"r²SCAN+rVV10": {"highest_filled": -8.33, "lowest_empty": -2.11}, "HSE06-D3(BJ)": {"highest_filled": -9.28, "lowest_empty": -1.8}}, "dipole_e_Å": -0.32, "angles_deg": {"Ge81–O78–Si54": 152}}, {"state": "the arriving gas", "is": "a molecule of HCl", "lengths_Å": {"Cl114–H115": 1.28}, "stiff_vibrations_per_cm": [2979], "bonded_neighbours_Å": {"Cl114": "H115 1.28", "H115": "Cl114 1.28"}, "bader_charges_e": {"Cl114": -0.3, "H115": 0.3}, "homo_lumo_gap_eV": {"r²SCAN+rVV10": 7.79, "HSE06-D3(BJ)": 8.3}}, {"state": "the path's start", "is": "a minimum", "energy_eV": -0.44, "lengths_Å": {"Ge81–Cl114": 4.5, "O78–H115": 3.44, "Cl114–H115": 1.3, "Ge81–O78": 1.73}, "stiff_vibrations_per_cm": [2665], "bonded_neighbours_Å": {"O78": "Si54 1.62, Ge81 1.73", "Ge81": "O85 1.73, O78 1.73, O57 2.16, F112 1.74, F111 1.75", "Cl114": "H115 1.30", "H115": "Cl114 1.30"}, "bader_charges_e": {"O78": -1.46, "Ge81": 2.66, "Cl114": -0.37, "H115": 0.39, "sum over the atoms from the gas": 0.02}, "gap_eV": {"r²SCAN+rVV10": 5.98, "HSE06-D3(BJ)": 7.12}, "dipole_e_Å": -0.57}, {"state": "saddle 1", "is": "a saddle", "energy_eV": 0.46, "lengths_Å": {"Ge81–Cl114": 2.72, "O78–H115": 1.41, "Cl114–H115": 1.41, "Ge81–O78": 1.86}, "angles_deg": {"H115–Cl114–Ge81": 56, "O78–Ge81–Cl114": 70, "Cl114–H115–O78": 148, "Ge81–O78–H115": 86}, "imaginary_wavenumber_per_cm": 258, "stiff_vibrations_per_cm": [1566], "bonded_neighbours_Å": {"O78": "Si54 1.64, Ge81 1.86", "Ge81": "F111 1.73, F112 1.79, O85 1.77, O78 1.86, O57 1.95, Cl114 2.72", "Cl114": "H115 1.41, Ge81 2.72", "H115": "Cl114 1.41"}, "bader_charges_e": {"O78": -1.43, "Ge81": 2.62, "Cl114": -0.5, "H115": 0.48, "sum over the atoms from the gas": -0.02}, "gap_eV": {"r²SCAN+rVV10": 5.75, "HSE06-D3(BJ)": 7.06}, "dipole_e_Å": -0.55, "other_bonds_since_the_reactants": "O57–Ge81 formed"}, {"state": "intermediate 1", "is": "a minimum", "energy_eV": -0.38, "lengths_Å": {"Ge81–Cl114": 2.18, "O78–H115": 0.97, "Cl114–H115": 3.06, "Ge81–O78": 2.1}}, {"state": "saddle 2", "is": "a saddle", "energy_eV": -0.23, "lengths_Å": {"Ge81–Cl114": 2.11, "O78–H115": 0.97, "Cl114–H115": 3.11, "Ge81–O78": 2.56}, "angles_deg": {"H115–Cl114–Ge81": 59, "O78–Ge81–Cl114": 84, "Cl114–H115–O78": 82, "Ge81–O78–H115": 89}, "stiff_vibrations_per_cm": [3682], "bonded_neighbours_Å": {"O78": "H115 0.97, Si54 1.65", "Ge81": "F111 1.71, F112 1.74, O85 1.73, Cl114 2.11", "Cl114": "Ge81 2.11", "H115": "O78 0.97"}, "bader_charges_e": {"O78": -1.48, "Ge81": 2.5, "Cl114": -0.5, "H115": 0.69, "sum over the atoms from the gas": 0.18}, "gap_eV": {"r²SCAN+rVV10": 5.23, "HSE06-D3(BJ)": 6.58}, "dipole_e_Å": -0.38}, {"state": "the path's end", "is": "a minimum", "energy_eV": -0.48, "lengths_Å": {"Ge81–Cl114": 2.09, "O78–H115": 0.96, "Cl114–H115": 3.93, "Ge81–O78": 3.63}, "stiff_vibrations_per_cm": [3767], "bonded_neighbours_Å": {"O78": "H115 0.96, Si54 1.63", "Ge81": "F111 1.70, F112 1.71, O85 1.73, Cl114 2.09", "Cl114": "Ge81 2.09", "H115": "O78 0.96"}, "bader_charges_e": {"O78": -1.49, "Ge81": 2.46, "Cl114": -0.48, "H115": 0.69, "sum over the atoms from the gas": 0.21}, "gap_eV": {"r²SCAN+rVV10": 5.33, "HSE06-D3(BJ)": 6.67}, "dipole_e_Å": 0.02}]}, "structures": {"about": "Positions in Å of the reacting groups and the atoms that hold them, with the vacuum along +z. The minima and saddles are r²SCAN+rVV10's. The slab is periodic in its plane, so two bonded atoms may be printed a cell apart.", "the path's start": "Si54 4.58 0.43 11.29; O57 7.44 -1.29 11.42; O78 5.67 0.52 12.48; Ge81 7.06 -0.18 13.24; O85 8.54 0.66 12.93; F111 6.79 0.44 14.85; F112 7.02 -1.83 13.79; Cl114 5.40 2.78 16.20; H115 6.09 1.84 15.63", "saddle 1": "Si54 4.62 0.47 11.33; O57 7.60 -1.26 11.49; O78 5.80 0.62 12.46; Ge81 7.19 -0.39 13.19; O85 8.34 0.93 12.89; F111 8.20 -1.12 14.39; F112 6.04 -1.73 13.47; Cl114 5.99 1.10 15.12; H115 5.65 1.17 13.75", "saddle 2": "Si54 4.56 0.52 11.29; O57 7.35 -1.41 11.46; O78 5.67 0.76 12.48; Ge81 7.51 -0.14 14.02; O85 8.27 0.90 12.86; F111 8.83 -0.94 14.76; F112 6.43 -1.50 13.92; Cl114 6.59 1.11 15.46; H115 6.16 1.59 12.42", "the path's end": "Si54 4.60 0.38 11.28; O57 7.04 -1.98 11.63; O78 5.73 0.44 12.45; Ge81 8.75 -0.15 14.38; O85 8.53 0.54 12.81; F111 10.34 -0.73 14.61; F112 7.71 -1.50 14.51; Cl114 8.26 1.22 15.88; H115 6.36 1.18 12.45"}, "run_times": ["search for the lowest product with the learned potential PET-MAD and D3(BJ), 2 runs (113 to 115 atoms): 636 to 715 s each on 16 vCPUs (AMD EPYC).", "relaxations with the learned potential PET-MAD and D3(BJ) (113 atoms): 394 s on 8 vCPUs (AMD EPYC).", "search for the step's paths with the learned potential PET-MAD and D3(BJ) (115 atoms): 4,340 s on 16 vCPUs (AMD EPYC).", "starts for a second search with the learned potential PET-MAD and D3(BJ) (115 atoms): 413 s on 8 vCPUs (AMD EPYC).", "searches for saddles and their ends with a learned potential, and not DFT (115 atoms): 75 s on one shared H100.", "single points on a second search's paths with the learned potential PET-MAD and D3(BJ) (115 atoms): 86 s on 4 vCPUs (AMD EPYC).", "first guesses at the step's saddles with the learned potential PET-MAD and D3(BJ) (115 atoms): 527 s on 16 vCPUs (AMD EPYC).", "relaxations with a learned potential, and not DFT (115 atoms): 60 s on one shared H100.", "checks of the proposed structures with the learned potential PET-MAD and D3(BJ) (115 atoms): 23 s on 8 vCPUs (AMD EPYC).", "single points of a molecule or a capped cluster in HSE06-D3(BJ), ωB97M-V, r²SCAN+rVV10, in a triple-zeta basis, in PySCF, 6 runs (2 to 18 atoms): 6 to 160 s each on 8 vCPUs (AMD EPYC).", "CCSD(T) of a molecule or a capped cluster in a triple-zeta basis, with MP2 in a quadruple-zeta one, in PySCF, 5 runs (16 to 18 atoms): 815 to 2,152 s each on 16 vCPUs (AMD EPYC, Intel Xeon).", "CCSD(T) of a molecule or a capped cluster in a triple-zeta basis, with MP2 in a quadruple-zeta one, in PySCF (2 atoms): 8 s on 8 vCPUs (AMD EPYC)."]}